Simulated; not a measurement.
{"formula": "YCo", "space_group": "Cmcm", "property": "electric field gradients and quadrupole couplings", "method": {"name": "r²SCAN", "program": "dft", "known_error": "In our tests on 74 crystals, none a known magnet or with a U, 83 quadrupole couplings lay typically 10% from the measured ones, but small ones can be far off, and in four salts with nearly degenerate d orbitals Fe's Mössbauer splittings were mostly 1.6 to 3 times too large."}, "notes": ["The gradients are for atoms at rest. Vzz is the tensor's principal value of largest size. A coupling is the size of eQVzz/h, for the isotope's tabulated quadrupole moment Q (Stone, IAEA, INDC(NDS)-0833, 2021).", "The gradients are those of the magnetic state, whose order, uneven filling of the orbitals or slight distortion can give a site a gradient or an asymmetry that the structure's symmetry forbids. Where it makes a site's atoms differ, the largest is given. An NQR line leaves out the hyperfine field of that order, which would split it.", "The remaining notes are on the crystal's structure and ground state.", "A real form can lie above another if it is made at high pressure or temperature. DFT can also misrank two forms, as r²SCAN puts rutile above anatase, and hcp Co above bcc.", "r²SCAN puts the magnetic metals Cr, Fe and Co too low in energy beside many of their compounds, so one that has been made can seem unstable, most of all where that element is among its competing phases.", "r²SCAN can give a metal moments that are too large, or that the real one lacks, and can choose the wrong order."], "caution": "Some of these results are doubtful; see the notes after them.", "values": {"sites": {"Y": {"Vzz_1e21_V_per_m2": -1.96, "asymmetry": 0.34}, "Co": {"Vzz_1e21_V_per_m2": -3.89, "asymmetry": 0.28, "Vzz_axis": "along b", "isotope": "59Co", "quadrupole_coupling_size_MHz": 39.6, "highest_NQR_line_MHz": 8.41}}}, "structure": {"cell": {"a": 4.107, "b": 10.456, "c": 3.894}, "sites": [["Y", "4c", 0, 0.1431, 0.25], ["Co", "4c", 0, 0.4469, 0.25]], "relaxed_in": "r²SCAN", "starting_structure": "a calculated one from the Materials Project"}, "ground_state": {"method": "r²SCAN", "program": "dft", "energy_above_hull_meV_per_atom": 17, "magnetic_order": "antiferromagnetic"}, "notes_on_the_results": {"notes": ["By Löwdin's projections, Co's d orbitals hold 7.86 electrons, and dxy + dx²−y² − (dxz + dyz)/2 − dz² is −0.13, with z along the axis of Vzz. These counts move charge from anions to cations, so they compare only between sites with like neighbours, and to about 0.03 electron. A positive imbalance makes Vzz more positive, but uneven p orbitals, which aren't counted, often outweigh it.", "At Y, a coarser mesh of k-points may change the gradient by up to a quarter, or by 0.04 × 10²¹ V/m² where it is small.", "The remaining notes are on the crystal's structure and ground state.", "The crystal lies 17 meV per atom above another structure of this formula, one from the Materials Project in space group R-3m.", "In its magnetic order, a distortion strains the crystal by up to 0.6%, which is averaged out in the structure that is given."]}, "run_times": {"this_property": ["r²SCAN single point with electric field gradients, 2 runs (8 atoms, spin-polarised): 67 s (1,120 k-points) and 3.3 min (2,376 k-points) on 16 vCPUs (AMD EPYC).", "r²SCAN single point (8 atoms, 560 k-points, spin-polarised): 54 s on 16 vCPUs (AMD EPYC).", "Together these used 85 vCPU-minutes."]}}